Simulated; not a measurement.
{"property": "adsorption energy", "adsorbate": "AlMe2(OiPr)", "adsorbate_name": "isopropoxodimethylaluminium", "adsorbate_formula": "C5H13AlO", "surface": "dried amorphous SiO₂, with strained, exposed Si and 1.4 free OH per nm²", "series": ["Adsorption of compounds of Al on dried amorphous SiO₂, with strained, exposed Si and 1.4 free OH per nm², changing the ligands", "Adsorption of AlMe2(OiPr) on amorphous SiO₂, changing how the surface is ended"], "definition": "The energy of the slab with one adsorbate, less those of the relaxed clean slab and the free adsorbate, so that a negative one means binding. It has no zero-point, thermal or spin–orbit term.", "method": "Plane-wave PAW DFT, with a dipole correction and Gaussian smearing of 0.01 eV, extrapolated to none. r²SCAN+rVV10 relaxed the slabs at a cutoff of 570 eV with the Γ point. rev-vdW-DF2, RPBE-D3, HSE06-D3 and ωB97M-V are self-consistent single points on those structures, at 510 eV (570 for ωB97M-V). D3 is the dftd3 library's, with zero damping for RPBE and Becke–Johnson damping for HSE06. The free adsorbate is in a box, at Γ, relaxed from a conformer that the learned potential OrbMol chose. The DFT code's cutoffs are the middle of a smooth edge, and its single points have its search for lower electronic states. The slab's runs have no spin, and that with the adsorbate was tested for a magnetic state.", "slab": "The slab was cut from a glass that the learned potential PET-MAD-S 1.6 quenched from the melt, and that r²SCAN+rVV10 relaxed to zero stress. Its lower part is held, and the cut bonds there are capped with H or OH. That potential chose which silanols to condense, and annealed the top, and r²SCAN+rVV10 then chose among several forms. Its cell has 58 O, 29 Si and 8 H, and one adsorbate on one side, which is 0.69 per nm².", "search": "The learned potential PET-MAD with D3 and another learned potential proposed poses from 240 starts and 48 further moves. DFT took a few steps in 13 trials, and went on to relax 4. The search was for the whole molecule, and didn't look for its reactions, whose products may lie much lower. Starts were put in contact, so a barrier may lie between the gas and a structure here.", "known_errors": "Against 14 measured energies of small molecules on hydroxylated silica, r²SCAN+rVV10 failed our check. It missed them by 0.51 eV on average (95% of their mean), mostly binding too strongly, and changes between like cases by 0.30 eV (326%). The other methods' errors in the energies were 83% in rev-vdW-DF2, 78% in RPBE-D3, 101% in HSE06-D3 and 93% in ωB97M-V. All but one of those cases set a powder against the best site of a small patch of glass, which has deep hollows and strained Si. They leave out additions across a Si–O bond, by a rule made after the first results. On quartz, the one crystal, r²SCAN+rVV10's error was 5%. None of those adsorbates had Al. In 76 adsorptions of molecules on silicon and, less often, its oxide and nitride, mostly weak ones, the mean differences from our values corrected to CCSD(T) were 8% (0.05 eV) for r²SCAN+rVV10, 10% for rev-vdW-DF2, 12% for ωB97M-V, 15% for RPBE-D3 and 17% for HSE06-D3. In 70 random cases, two searches that were at least as thorough as this one differed by over 0.05 eV in five (by up to 1.2 eV, or about 50%), and in a sixth only one of them found a minimum with the molecule whole. So a lower structure is missed in a few per cent or more. In 25 cases, 1.3 to 2 times the area moved the energy by 0.02 eV on average (1%), and 0.19 at most. In 27 cases on nine crystalline faces, a slab half as thick again moved it by 0.01 eV on average (1%) and 0.08 at most, but on rutile TiO₂(110) the thickness moved it by up to 0.3 eV (12%). ", "notes": ["This is one patch of 1.5 nm² of one glass, whose sites differ from each other and from other patches'. It has strained small rings, and hollows about 5 Å deep. Its two silanols are a vicinal pair, with no hydrogen bond. One top Si is strongly flattened, and may be unusually reactive.", "The energies count from a single molecule, but its vapour can be largely dimers or larger clusters, from which it would bind less strongly.", "The energies here count from a higher, metastable form."], "lower_product_from_another_start": {"about": "So in r²SCAN+rVV10 the whole adsorbate is at best metastable. The barrier to this wasn't calculated and may be high, and other products may lie lower.", "binding": "Its Al is bonded to 1 O of the surface; its O is bonded to 1 Si of the surface. It has gone into one of the slab's bonds. Within the slab 1 Si–O bond opened."}, "in_r²SCAN+rVV10": {"geometry": {"about": "A bond here is a distance within 0.4 Å of the sum of two covalent radii, or 0.3 Å with H.", "binding": "Its O is bonded to 1 Si of the surface; its Al is bonded to 1 O of the surface.", "bonds_to_the_surface": {"adsorbate O (which had bonds to 1 C and 1 Al) to surface Si (which had bonds to 4 O)": {"ang": [1.76], "bond_index_ICOBI": [0.57]}, "adsorbate Al (which had bonds to 2 C and 1 O) to surface O (which had bonds to 1 H and 1 Si)": {"ang": [1.93], "bond_index_ICOBI": [0.4]}}, "height_of_its_lowest_C_over_the_outermost_O_ang": -1.01, "its_most_changed_bonds_free_and_adsorbed_ang": {"Al–O": [[1.698, 1.881]], "C–O": [[1.416, 1.498]], "C–H": [[1.102, 1.088], [1.092, 1.098], [1.091, 1.095], [1.092, 1.089]]}, "largest_move_in_the_slab_but_for_H_ang": {"O": 0.88}, "shortest_distance_to_its_periodic_images_ang": 6.75}, "parts_of_the_energy_eV": {"straining_the_slab": 1.98, "straining_the_adsorbate": 0.92, "joining_the_two_in_those_shapes": -5.29}, "rVV10's_term_within_the_whole_eV": -0.45, "bader_charges_e": {"net_on_the_adsorbate's_atoms": 0.07, "at_its_closest_bonds_before_and_after": {"adsorbate O (which had bonds to 1 C and 1 Al)": [-1.43, -1.46], "surface Si (which had bonds to 4 O)": [3.33, 3.34], "adsorbate Al (which had bonds to 2 C and 1 O)": [2.4, 2.45], "surface O (which had bonds to 1 H and 1 Si)": [-1.43, -1.5]}}, "dipole_of_the_free_adsorbate_debye": 0.88, "shift_of_the_vacuum_level_on_adsorption_eV": -0.74, "other_relaxed_structures": [{"binding": "Its O is bonded to 1 Si of the surface; its Al is bonded to 1 O of the surface.", "closest_bonds": ["adsorbate O (which had bonds to 1 C and 1 Al) to surface Si (which had bonds to 4 O), 1.75 Å", "adsorbate Al (which had bonds to 2 C and 1 O) to surface O (which had bonds to 1 H and 1 Si), 1.93 Å"], "energy_from_the_same_zero_eV": -2.34}], "structure": {"about": "In Å, from the slab's nearest atom, with z along the outward normal.", "cell_ang": [[12.048, 0.0, 0.0], [-0.184, 12.041, 0.0], [0.0, 0.0, 34.0]], "adsorbate": ["Al -1.71 2.38 1.26", "C -3.01 2.30 -0.19", "H -3.38 3.30 -0.43", "H -3.88 1.71 0.08", "H -2.60 1.88 -1.11", "C -2.09 3.28 2.95", "H -2.52 4.26 2.71", "H -1.19 3.47 3.55", "H -2.82 2.79 3.60", "C -2.62 -0.35 2.65", "C -1.12 -0.19 2.51", "C -0.42 0.32 3.74", "O -0.81 0.73 1.37", "H -2.83 -1.09 3.42", "H -3.04 -0.70 1.71", "H -3.10 0.58 2.94", "H -0.68 -1.15 2.21", "H 0.65 0.46 3.55", "H -0.84 1.26 4.09", "H -0.52 -0.41 4.54"], "nearest_atoms_of_the_slab": ["Si 0.00 0.00 0.00", "O -0.27 3.48 0.62", "O -1.25 -1.25 -0.04", "O 1.10 1.41 0.01", "H -0.49 4.42 0.58", "O 1.23 -1.06 0.45", "O -0.46 0.43 -1.56", "O -5.53 4.67 -1.18", "O -5.79 2.00 -2.23", "O -3.38 4.48 -3.30", "Si 1.03 2.95 -0.34", "Si -1.22 -2.73 -0.65", "Si -6.29 3.56 -2.13", "O -2.46 -3.65 -0.02", "O 0.39 -3.15 -0.57", "O -1.05 5.30 -2.38", "O 0.63 3.34 -1.86", "Si -2.47 5.80 -2.97", "O -3.29 6.69 -1.92", "Si 0.09 -0.04 -2.99", "Si 1.78 -2.21 -0.62"]}}, "orbital_levels_from_the_vacuum_eV": {"about": "A thin slab's edges differ from a thick crystal's, and may be those of either face. An empty level within 1.2 eV of the vacuum is left out.", "r²SCAN+rVV10": {"clean_slab_over_the_whole_zone": {"highest_filled": -8.0, "lowest_empty": -2.19}, "free_adsorbate": {"highest_filled": -6.43}, "with_the_adsorbate_on_the_mesh": {"highest_filled": -6.3, "lowest_empty": -1.39, "shares_of_those_on_the_adsorbate": [0.96, 0.09]}}, "HSE06": {"clean_slab_over_the_whole_zone": {"highest_filled": -8.93, "lowest_empty": -2.01}, "free_adsorbate": {"highest_filled": -7.13}, "with_the_adsorbate_on_the_mesh": {"highest_filled": -6.93, "lowest_empty": -1.23, "shares_of_those_on_the_adsorbate": [0.96, 0.16]}}}, "runs_below": "They are those on the slab with its adsorbate, and any that ran out of memory. The references' had like inputs, and are left out with their warnings. The first steps were stopped after six on purpose, which the DFT code can call a failure.", "run_times": ["run in the DFT code that needed more memory, 6 runs: 39 to 1,026 s each on 8 vCPUs (AMD EPYC, Intel Xeon).", "relaxations with a learned potential, and not DFT (115 atoms): 50 s on one shared H100.", "search for poses with the learned potential PET-MAD-S 1.6.0 and D3 (115 atoms): 1,700 s on 16 vCPUs (Intel Xeon).", "r²SCAN+rVV10 first steps from several poses in the DFT code, 4 runs (115 atoms): 328 to 1,031 s each on 8 vCPUs (AMD EPYC, Intel Xeon).", "r²SCAN+rVV10 relaxation, 4 runs (115 atoms): 25 to 172 s each on 8 vCPUs (AMD EPYC).", "r²SCAN+rVV10 single point, 3 runs (115 atoms): 52 to 232 s each on 16 vCPUs (AMD EPYC, Intel Xeon).", "rev-vdW-DF2 and RPBE single points, 2 runs (115 atoms): 43 to 46 s each on 8 vCPUs (AMD EPYC).", "HSE06 single point, 2 runs (115 atoms): 232 to 905 s each on 8 vCPUs (AMD EPYC, Intel Xeon).", "ωB97M-V single point, 2 runs (115 atoms): 391 to 450 s each on 16 vCPUs (AMD EPYC)."]}